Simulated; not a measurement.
{"formula": "Bi3ScTi3O12", "space_group": "Pc", "property": "band gap under pressure", "method": {"name": "r²SCAN, from cells of slightly less and more volume with the shape and atoms relaxed, at 0 K", "program": "dft", "known_error": "In our tests of r²SCAN on nine mostly stiff crystals without moments, the gap's dE/d ln V was on average 1.0 eV from the measured one and its dE/dP 7 meV per GPa, though a soft crystal's error per GPa can be many times that."}, "notes": ["The slopes leave out spin–orbit coupling, which can change them."], "caution": "Some of these results are doubtful; see the notes after them.", "structure": {"cell": {"a": 16.741, "b": 5.274, "c": 5.402, "beta": 98.08}, "sites": [["Bi", "2a", 0, 0.2319, 0], ["Bi", "2a", 0.1568, 0.2664, 0.5641], ["Bi", "2a", 0.4557, 0.252, 0.7017], ["Sc", "2a", 0.7243, 0.2527, 0.8645], ["Ti", "2a", 0.3254, 0.2511, 0.0946], ["Ti", "2a", 0.5934, 0.2506, 0.224], ["Ti", "2a", 0.8322, 0.257, 0.3633], ["O", "2a", 0.0785, 0.0067, 0.765], ["O", "2a", 0.0809, 0.4937, 0.2697], ["O", "2a", 0.2207, 0.2968, 0.0505], ["O", "2a", 0.3409, 0.0486, 0.7925], ["O", "2a", 0.363, 0.4681, 0.3797], ["O", "2a", 0.4785, 0.1642, 0.1183], ["O", "2a", 0.5678, 0.4573, 0.4683], ["O", "2a", 0.62, 0.0557, 0.8953], ["O", "2a", 0.7046, 0.3754, 0.2333], ["O", "2a", 0.788, 0.0472, 0.6144], ["O", "2a", 0.835, 0.4324, 0.0331], ["O", "2a", 0.9361, 0.1754, 0.4073]], "relaxed_in": "r²SCAN", "starting_structure": "a guess, made by putting other elements into another crystal's structure, and relaxing or resizing it with learned potentials"}, "values": {"gap_slope_with_pressure_meV_per_GPa": null, "gap_slope_with_log_volume_eV": null, "least_direct_gap_slope_with_log_volume_eV": null, "hydrostatic_bulk_modulus_GPa": 100}, "ground_state": {"method": "r²SCAN", "program": "dft", "energy_above_hull_meV_per_atom": 8, "band_gap_eV": 2.74, "band_gap_with_spin_orbit_eV": 2.69, "magnetic_order": "none"}, "notes_on_the_results": {"notes": ["With 2% less and more volume (steps of 0.02 in ln V), and the shape and atoms relaxed, the pressure changes by +2.16 and −1.86 GPa, which is a bulk modulus of 100 GPa. Each 1% of volume changes a by 0.50%, b by 0.17% and c by 0.32%, and the angles too.", "The r²SCAN gap changes by 0 meV when squeezed and by +19 meV when stretched. Those make no single slope. The squeezed side alone gives a dE/d ln V of −0.01 eV and the stretched side 0.97, and neither counts as a result.", "The least direct gap changes by +7 meV when squeezed and by +10 meV when stretched. Those make no single slope. The squeezed side alone gives a dE/d ln V of −0.35 eV and the stretched side 0.49, and neither counts as a result.", "The remaining notes are on the crystal's structure and ground state.", "Without spin–orbit coupling, a wide gap in r²SCAN of an oxide of Bi is typically within about 10% of the measured edge of absorption."]}, "run_times": {"this_property": ["r²SCAN relaxation in a fixed cell, 9 runs (38 atoms, 84 k-points): from 2.0 min to 5.6 min (both of those: 10 steps) on 16 vCPUs, summing to 30 min.", "r²SCAN single point with band energies, 3 runs (38 atoms, 24 k-points, bands at 49 k-points): 26 to 63 s each on 16 vCPUs, summing to 2.5 min.", "Together these used 8.7 vCPU-hours."]}}